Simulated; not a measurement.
{"formula": "Sc2IrSn", "space_group": "P4/mmm", "property": "orbital make-up of the electronic states", "method": {"name": "r²SCAN, with Löwdin's projections of the states", "program": "our DFT code", "known_error": "In our tests on 61 crystals, our DFT code and VASP agreed within 0.05 eV on a centre and 1 point on a share nine times in ten, but another choice of orbitals often changes a share by 10 to 60% of itself, and typically moves a centre by 0.1 eV, or by 0.3 for an early metal's d and 0.7 for a metal's p."}, "notes": ["Our DFT code projects the states on free atoms' orbitals, made orthogonal by Löwdin's method, and our own script averages over energy, so counts and shares are approximate.", "A shell's centre is the mean energy of the middle 80% of its filled states, over all its element's atoms, and its marks are the means around their 10% and 90% points. Its count includes its share of the bonds, so a formally empty shell has one too.", "Energies are from the Fermi level, and states are counted down to −12 eV, or −17 for Sc 3d, Sn 5s and Sn 5p. A shell may have gaps between its marks, so its centre is a mean and needn't be a level. Weight in a distant band can pull a mark far out, and the centre too.", "Densities of states are of both spins, and are converged to about 5%, except beside narrow peaks and in dips. Those at the Fermi level are averaged over about 0.1 eV, so beside a steep edge they take in its tail.", "The rest of the states lies in shells that aren't named, such as most elements' outer s, or in no orbital, as between the atoms. Most metals' empty p shells aren't projected on, so their neighbours' counts and shares take in part of that weight.", "The d shell of Sc is wide enough to take in part of the neighbours' states, so its weight in the filled states and at the Fermi level can be too high.", "These states are calculated without spin–orbit coupling, which would split Ir 5d and Sn 5p."], "structure": {"cell": {"a": 3.137, "c": 7.997}, "sites": [["Sc", "2g", 0, 0, 0.2103], ["Ir", "1c", 0.5, 0.5, 0], ["Sn", "1d", 0.5, 0.5, 0.5]], "relaxed_in": "r²SCAN", "starting_structure": "a calculated one from the Alexandria database"}, "values": {"filled_shells": {"Sc 3d": {"electrons_per_atom": 1.9, "centre_eV": -2.6, "lower_mark_eV": -5.1, "upper_mark_eV": -0.3}, "Ir 5d": {"electrons_per_atom": 8.1, "centre_eV": -3.31, "lower_mark_eV": -4.5, "upper_mark_eV": -2.0}, "Sn 5s": {"electrons_per_atom": 1.4, "centre_eV": -7.74, "lower_mark_eV": -10.2, "upper_mark_eV": -3.0}, "Sn 5p": {"electrons_per_atom": 3.0, "centre_eV": -3.16, "lower_mark_eV": -7.0, "upper_mark_eV": -0.9}}, "states_at_the_fermi_level_per_eV_per_atom": 0.55, "mean_states_per_eV_per_atom_in_ranges_from_the_fermi_level": {"−1.5 to 0 eV": 0.37, "−0.3 to 0 eV": 0.52, "0 to 0.3 eV": 0.5, "0 to 1.5 eV": 0.97}, "shares_at_the_fermi_level_percent": {"Sc 3d": 69, "Sn 5p": 11, "Ir 5d": 7, "Sn 5s": 2, "the rest": 11}, "states_at_the_fermi_level_per_eV_per_atom_of_its_element": {"Sc 3d": 0.76, "Ir 5d": 0.16, "Sn 5s": 0.045, "Sn 5p": 0.25}}, "ground_state": {"method": "r²SCAN", "program": "our DFT code", "energy_above_hull_meV_per_atom": 72, "magnetic_order": "none"}, "notes_on_the_results": {"notes": ["Within 1.5 eV of the Fermi level the density of states, per eV and atom and averaged over about 0.1 eV, is highest (1.28) at +1.15 eV. Within 1.5 eV of the Fermi level it is lowest (0.23) at −0.75 eV."]}, "run_times": {"this_property": ["Our DFT code, r²SCAN single point with density of states (4 atoms, 605 k-points, 3,969-point k-mesh for the density of states): 18 s on 4 vCPUs (AMD EPYC)."]}}